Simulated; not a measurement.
{"material": "amorphous C₂₈N₂₈Si₂₆H₁₈ at 2.897 g/cm³", "family": "covalent amorphous films", "design": {"base": "C", "second": "N", "second_percent": 28, "third": "H", "third_percent": 18, "fourth": "Si", "fourth_percent": 26, "packing": 102}, "nominal_atomic_percent": {"C": 28.0, "H": 18.0, "N": 28.0, "Si": 26.0}, "method": "One cell of this glass, which learned potentials quenched from the melt and DFT then relaxed. One cell's values scatter about the glass's. Springs hindered gas molecules from forming while it was hot, and where there is Si they also hinder any O from bonding to C or H. The density is an input. So fast a quench leaves far more dangling bonds than a real film has, and the composition may really crystallise or unmix. VASP then calculated the cells in r²SCAN+rVV10 at one k-point, without spin. A cell counts as relaxed if no force is over 0.15 eV/Å. A learned potential proposes how the ions follow a strain or a field, and directions in which it slides are pinned. That can leave one cell's modulus a fifth too high. The moduli are Voigt's averages, an upper bound. Neighbours are counted within 0.4 Å of the sum of their covalent radii but not across four-membered rings, and their means are over the atoms other than hydrogen. The mean bond length averages each kind of bond's median, and leaves out bonds to hydrogen. The formation energy is from the elements' crystals and molecules, whose runs had their own cutoff and k-meshes, with no correction. The electrons' responses are plain r²SCAN's. The spectrum is of independent electrons on a finer mesh, with the empty bands raised by HSE06's shift. The index is at 633 nm, from ε∞ in a finite field, with that spectrum's dispersion. A defect's absorption can pull a cell's index below √ε∞.", "check_against_measurements": {"summary": "Against measurements on deposited films, at their measured densities, this method's mean error, and its root-mean-square error in a change, were: Young's modulus 15% high and 31% (9 cases, and 4 with no value); index 31% high and 76% (10 cases, and 7 with no value); dielectric constant κ 4% low and 23% (13 cases, and 1 with no value). Over amorphous materials of all sorts, they were 1% high and 2% for 50 bond lengths, and 1% high and 13% for 53 coordination numbers. The index did no better than predicting no change. No formation energy or thermal conductivity was compared.", "properties": {"Young's modulus": {"bar": "missed, with an error in a change of 31%, against a bar of 22% and 143% for predicting no change", "least_change_taken_as_resolved": "37%"}, "dielectric constant κ": {"bar": "missed, with an error in a change of 23%, against a bar of 15% and 40% for predicting no change", "least_change_taken_as_resolved": "27%"}, "mean bond length": {"bar": "missed, with an error in a change of 2.7% among films, against a bar of 2% and 22% for predicting no change", "least_change_taken_as_resolved": "4%"}, "mean coordination number": {"bar": "missed, with an error in a change of 13% (15% among films), against a bar of 10% and 69% for predicting no change", "least_change_taken_as_resolved": "17%"}}, "failed": {"refractive index": "an error in a change of 76%, against a bar of 3.5% and 18% for predicting no change"}}, "atoms_in_the_cell": {"C": 32, "H": 20, "N": 32, "Si": 29}, "density_g_per_cm3": 2.897, "youngs_modulus_gpa": 268.913, "mean_coordination": 3.484, "mean_bond_length_angstrom": 1.678, "formation_energy_ev_per_atom": -0.363, "pressure_gpa": 12.696, "bulk_modulus_gpa": 200.565, "shear_modulus_gpa": 105.329, "hse06_gap_between_levels_at_gamma_ev": 0.447, "failures": ["It gave no response to a field. Its ε∞ was very uneven or far too large, as a level in the gap can make it, and is left out."], "structure_from_the_learned_potential": {"cubic_cell_side_angstrom": 9.85, "positions_angstrom": {"C": [[3.97, 1.228, 5.98], [8.791, 7.202, 3.633], [8.771, 5.442, 7.123], [3.574, 0.937, 2.391], [8.93, 4.653, 9.804], [1.64, 9.015, 0.426], [8.198, 5.128, 8.486], [6.864, 2.056, 7.913], [5.881, 2.696, 4.37], [4.582, 2.337, 3.874], [3.559, 1.856, 4.704], [8.599, 6.678, 6.309], [5.831, 5.222, 0.5], [8.864, 3.791, 2.44], [4.378, 9.771, 8.53], [7.391, 1.759, 2.291], [6.786, 4.791, 1.633], [2.054, 0.369, 9.388], [7.247, 5.474, 4.483], [2.427, 9.49, 7.014], [2.893, 0.006, 8.243], [3.395, 9.739, 6.0], [8.235, 6.364, 4.745], [6.699, 3.513, 3.645], [7.754, 2.911, 2.892], [6.594, 1.99, 5.447], [8.32, 4.877, 1.411], [6.531, 2.607, 6.645], [9.318, 4.267, 6.473], [6.451, 4.92, 3.242], [4.363, 2.102, 2.512], [6.461, 2.624, 9.061]], "H": [[6.005, 3.544, 6.648], [4.642, 0.402, 9.475], [0.087, 5.062, 9.818], [9.487, 4.43, 5.408], [6.844, 4.981, 5.361], [6.513, 1.271, 2.69], [7.764, 4.155, 8.232], [8.617, 3.423, 6.541], [9.029, 3.587, 9.689], [9.194, 4.321, 3.341], [3.12, 8.049, 5.116], [4.001, 2.008, 9.219], [5.084, 2.381, 1.756], [5.048, 1.148, 5.975], [6.613, 3.729, 1.558], [2.69, 1.004, 0.169], [2.417, 8.256, 0.275], [6.686, 2.141, 0.155], [5.04, 0.329, 7.772], [3.683, 1.795, 6.865]], "N": [[1.003, 6.932, 8.167], [3.668, 5.287, 2.332], [1.718, 3.611, 1.449], [6.524, 7.574, 8.64], [1.254, 3.058, 8.676], [3.776, 8.833, 5.132], [4.291, 7.505, 0.514], [8.952, 7.374, 0.506], [0.832, 1.773, 3.284], [3.871, 2.992, 9.386], [9.43, 1.164, 7.815], [1.383, 8.954, 3.485], [4.928, 7.336, 3.336], [2.255, 4.784, 6.935], [5.839, 7.329, 6.06], [6.636, 9.22, 4.203], [5.476, 5.056, 7.767], [2.845, 5.333, 9.609], [3.993, 9.544, 2.037], [7.672, 0.012, 9.682], [1.028, 6.24, 2.393], [7.382, 9.448, 6.846], [6.688, 8.225, 1.651], [9.708, 1.685, 0.69], [1.43, 6.753, 5.229], [9.107, 0.403, 5.034], [3.742, 7.03, 7.635], [8.863, 9.58, 2.392], [1.862, 4.187, 4.141], [1.23, 2.179, 6.016], [1.115, 9.162, 6.575], [4.085, 5.515, 5.153]], "Si": [[0.654, 1.519, 9.069], [6.589, 5.835, 8.842], [2.432, 6.045, 8.137], [2.24, 9.547, 2.125], [0.255, 8.106, 9.262], [9.194, 6.397, 1.916], [2.384, 3.694, 9.75], [0.391, 2.706, 1.932], [4.783, 6.098, 6.607], [7.515, 8.216, 0.175], [8.374, 0.8, 1.172], [7.207, 7.791, 6.937], [5.024, 8.214, 1.882], [4.773, 5.657, 3.568], [5.343, 8.231, 4.696], [7.873, 0.604, 8.113], [2.384, 5.305, 5.323], [7.429, 0.386, 5.31], [4.12, 5.835, 0.79], [0.1, 0.274, 3.571], [0.814, 7.352, 3.726], [0.294, 0.789, 6.331], [1.078, 3.536, 7.075], [0.556, 7.493, 6.59], [1.895, 2.468, 4.463], [7.698, 8.528, 3.022], [2.042, 4.855, 2.556], [5.244, 3.911, 9.093], [4.644, 7.976, 8.754]]}}, "structure_relaxed_by_dft": {"cubic_cell_side_angstrom": 9.85, "positions_angstrom": {"C": [[4.066, 1.157, 5.947], [8.78, 7.198, 3.637], [8.752, 5.429, 7.105], [3.487, 0.938, 2.319], [8.927, 4.644, 9.811], [1.588, 8.971, 0.372], [8.197, 5.112, 8.49], [6.919, 2.065, 7.908], [5.899, 2.671, 4.369], [4.62, 2.292, 3.842], [3.615, 1.747, 4.65], [8.572, 6.65, 6.279], [5.819, 5.2, 0.511], [8.894, 3.789, 2.469], [4.403, 9.798, 8.602], [7.334, 1.847, 2.265], [6.772, 4.752, 1.648], [2.047, 0.362, 9.411], [7.233, 5.475, 4.464], [2.515, 9.498, 7.05], [2.924, 0.037, 8.288], [3.471, 9.691, 6.042], [8.206, 6.372, 4.744], [6.738, 3.495, 3.696], [7.811, 2.907, 2.968], [6.615, 1.973, 5.462], [8.307, 4.838, 1.424], [6.641, 2.655, 6.628], [9.326, 4.246, 6.45], [6.455, 4.883, 3.23], [4.278, 2.149, 2.489], [6.418, 2.578, 9.038]], "H": [[6.172, 3.627, 6.626], [4.661, 0.397, 9.569], [0.075, 5.089, 9.825], [9.534, 4.428, 5.39], [6.823, 4.994, 5.351], [6.364, 1.438, 2.537], [7.725, 4.151, 8.243], [8.608, 3.405, 6.445], [9.065, 3.581, 9.69], [9.259, 4.33, 3.353], [3.078, 8.048, 5.046], [3.92, 2.02, 9.058], [4.456, 2.835, 1.676], [5.151, 1.04, 5.896], [6.594, 3.682, 1.561], [2.647, 1.001, 0.237], [2.357, 8.203, 0.214], [6.513, 2.022, 0.115], [5.081, 0.387, 7.87], [3.846, 1.777, 6.818]], "N": [[1.009, 6.962, 8.145], [3.665, 5.313, 2.348], [1.747, 3.584, 1.453], [6.519, 7.58, 8.662], [1.236, 3.068, 8.679], [3.756, 8.816, 5.07], [4.283, 7.534, 0.544], [8.96, 7.367, 0.575], [0.855, 1.764, 3.299], [3.844, 2.987, 9.337], [9.467, 1.145, 7.815], [1.347, 8.929, 3.439], [4.994, 7.299, 3.353], [2.264, 4.784, 6.951], [5.844, 7.346, 6.099], [6.637, 9.212, 4.222], [5.473, 5.065, 7.788], [2.829, 5.353, 9.624], [3.967, 9.522, 2.219], [7.615, 0.067, 9.711], [1.019, 6.202, 2.401], [7.356, 9.449, 6.865], [6.694, 8.245, 1.628], [9.705, 1.679, 0.706], [1.449, 6.723, 5.21], [9.128, 0.417, 5.059], [3.756, 7.031, 7.668], [8.812, 9.64, 2.424], [1.921, 4.155, 4.144], [1.287, 2.177, 6.02], [1.21, 9.166, 6.532], [4.11, 5.498, 5.175]], "Si": [[0.662, 1.523, 9.083], [6.605, 5.835, 8.87], [2.418, 6.063, 8.137], [2.195, 9.476, 2.058], [0.165, 8.081, 9.215], [9.175, 6.365, 1.951], [2.374, 3.71, 9.736], [0.411, 2.693, 1.949], [4.796, 6.112, 6.627], [7.572, 8.242, 0.145], [8.33, 0.844, 1.186], [7.243, 7.784, 6.972], [5.037, 8.216, 1.924], [4.785, 5.635, 3.59], [5.34, 8.218, 4.724], [7.91, 0.582, 8.123], [2.405, 5.288, 5.336], [7.45, 0.359, 5.333], [4.115, 5.851, 0.799], [0.095, 0.274, 3.581], [0.801, 7.323, 3.732], [0.362, 0.775, 6.338], [1.065, 3.537, 7.067], [0.537, 7.514, 6.559], [1.961, 2.435, 4.46], [7.681, 8.53, 3.016], [2.053, 4.837, 2.562], [5.234, 3.9, 9.072], [4.657, 7.996, 8.775]]}}, "run_times": ["melt and quenches on learned NEPs in LAMMPS, and an anneal on PET-MAD-S 1.6, 6 runs (112 to 114 atoms): 3,433 to 6,088 s each on 4 vCPUs (AMD EPYC, Intel Xeon).", "r²SCAN+rVV10 relaxation in VASP, 6 runs (112 to 114 atoms): 301 to 3,760 s each on 16 vCPUs (AMD EPYC, Intel Xeon).", "r²SCAN response to a field in VASP, with no result, 2 runs: 78 to 3,556 s each on 16 vCPUs (AMD EPYC).", "r²SCAN+rVV10 elastic constants in VASP, 6 runs (112 to 114 atoms): 690 to 1,161 s each on 16 vCPUs (AMD EPYC, Intel Xeon).", "HSE06 levels in VASP, 4 runs (112 to 114 atoms): 74 to 1,161 s each on 16 vCPUs (AMD EPYC, Intel Xeon).", "r²SCAN optical spectrum in VASP, 4 runs (112 to 114 atoms): 286 to 527 s each on 16 vCPUs (AMD EPYC, Intel Xeon).", "r²SCAN response to a field in VASP, 2 runs (112 to 113 atoms): 1,001 to 1,633 s each on 16 vCPUs (Intel Xeon).", "r²SCAN+rVV10 force constants in VASP, 2 runs (112 to 113 atoms): 536 to 846 s each on 16 vCPUs (AMD EPYC, Intel Xeon)."]}